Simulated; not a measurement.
{"formula": "TaW", "space_group": "Cm", "property": "surface energy and work function", "of": {"face": "(1 1 -2)", "terminations": ["TaW, with TaW at 2.28 Å beneath it as cut", "TaW, with TaW at 2.28 Å beneath it as cut"]}, "method": {"name": "r²SCAN on a slab", "program": "dft", "known_error": "In our r²SCAN tests, work functions were 0.2 eV too low on average and up to 0.7 (37 faces of 16 crystals), and five elements' mean surface energies within 21% of measurement; compounds' are untested."}, "notes": ["The surface stress is rough: in our test on one face of a metal, it went from 0.8 to 1.9 N/m with the mesh and the thickness.", "The slab's two sides end in the same planes, but their atoms may lie differently, so its energy and stress are their means, and any pair of numbers has one for each.", "The slab is bare and stoichiometric. A learned potential (PET-OMat) chose its cut and starting positions, from which r²SCAN relaxed it, with its middle held. A reconstruction may have been missed, and no other thickness was tried.", "The values leave out spin–orbit coupling."], "values": {"mean_surface_energy_J_per_m2": 3.06, "work_function_eV": [4.81, 4.81], "mean_tensile_surface_stress_averaged_over_directions_N_per_m": 4.0, "outer_atoms_move_out_from_slab_middle_A": [{"W": -0.09, "Ta": -0.04}, {"W": -0.09, "Ta": -0.04}]}, "structure": {"cell": {"a": 10.266, "b": 3.217, "c": 6.451, "beta": 108.47}, "sites": [["Ta", "2a", 0, 0, 0], ["Ta", "2a", 0.0006, 0, 0.4938], ["Ta", "2a", 0.3249, 0, 0.659], ["W", "2a", 0.3265, 0, 0.1595], ["W", "2a", 0.6661, 0, 0.8334], ["W", "2a", 0.6676, 0, 0.3266]], "relaxed_in": "r²SCAN", "starting_structure": "a calculated one from the Alexandria database", "slab": {"atoms": 30, "thickness_A": 11.4, "surface_cell": {"a": 5.38, "b": 8.38, "gamma": 79.7}}}, "ground_state": {"method": "r²SCAN", "program": "dft", "energy_above_hull_meV_per_atom": 13, "magnetic_order": "none"}, "notes_on_the_results": {"notes": ["The cut breaks 22.5 Ta–W (2.76 to 3.23 Å), 15.8 Ta–Ta (2.86 to 3.27 Å) and 15.8 W–W (2.74 to 3.27 Å) bonds per nm², for the two new faces together.", "The remaining notes are on the crystal's structure and ground state.", "The crystal lies 13 meV per atom above another structure of this formula, one from OQMD in space group Imma."]}, "run_times": {"this_property": ["The learned potential PET-OMat, first guess at the structure, which DFT may not use (6 atoms): 11 s on 4 vCPUs (AMD EPYC).", "The learned potential PET-OMat, screening and relaxations of candidate slabs, 3 runs (at most 112 atoms): from 34 s (1 face) to 1.8 min (14 faces) on 16 vCPUs (AMD EPYC), summing to 3.0 min.", "r²SCAN relaxation in a fixed cell, 3 runs (cell with vacuum, 6 steps): from 57 s (18 atoms, 72 k-points) to 2.5 min (30 atoms, 35 k-points) on 16 vCPUs (Intel Xeon), summing to 4.6 min.", "r²SCAN single point, 6 runs: from 33 s (18 atoms, 153 k-points, cell with vacuum) to 1.9 min (30 atoms, 77 k-points, cell with vacuum) on 16 vCPUs (Intel Xeon), summing to 6.6 min.", "Together these used 3.8 vCPU-hours.", "These runs were for 3 cuts of its faces together."]}}